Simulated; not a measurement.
{"formula": "Zr2NiPt9", "space_group": "P4/mmm", "property": "Bader charges", "method": {"name": "r²SCAN, with Bader's analysis of the density", "program": "our DFT code", "known_error": "In our tests on over 100 crystals, our DFT code's and VASP's mean charges of an element differed by 0.01 e in the median, and by about 0.3 e at most, in perchlorates, where our DFT code's match a calculation with all the electrons."}, "notes": ["Sites are numbered by element in the order of the structure's list, and are given only where an element's atoms differ by 0.05 e or more.", "A Bader charge is not an oxidation state: in a salt it's usually smaller, and in an alloy it also counts how the atoms share the space.", "Our own script averages the atoms' charges, and gives any maximum of the density on a bond between two like atoms of a non-metal or metalloid to those atoms.", "Electrons between the atoms, as in an electride, count as an atom's unless the density has a maximum there.", "The values leave out spin–orbit coupling.", "The remaining notes are on the crystal's structure and ground state.", "r²SCAN can give a metal moments that are too large, or that the real one lacks, and can choose the wrong order."], "values": {"mean_charges_e": {"Zr": 1.95, "Ni": 0.61, "Pt": -0.5}, "charges_of_unlike_sites_e": {"Pt1": -0.27, "Pt2": -0.6, "Pt3": -0.63, "Pt4": -0.45}, "mean_basin_volumes_Å3": {"Zr": 11.3, "Ni": 10.4, "Pt": 17.2}}, "structure": {"cell": {"a": 3.976, "c": 11.902}, "sites": [["Zr", "2g", 0, 0, 0.3254], ["Ni", "1a", 0, 0, 0], ["Pt", "1c", 0.5, 0.5, 0], ["Pt", "2e", 0, 0.5, 0.5], ["Pt", "2h", 0.5, 0.5, 0.331], ["Pt", "4i", 0, 0.5, 0.1611]], "relaxed_in": "r²SCAN", "starting_structure": "a calculated one from the Alexandria database"}, "ground_state": {"method": "r²SCAN", "program": "our DFT code", "energy_above_hull_meV_per_atom": 11, "magnetic_order": "antiferromagnetic"}, "run_times": {"this_property": ["Our DFT code, r²SCAN single point with Bader charges (24 atoms, 280 k-points, spin-polarised): 1.8 min on 16 vCPUs (AMD EPYC)."]}}